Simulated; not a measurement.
{"formula": "MgWO4", "space_group": "C2/c", "property": "effective masses", "method": {"name": "r²SCAN without spin–orbit coupling or phonons, as the bare bands' conductivity masses, averaged over each edge's carriers at 300 K", "program": "The DFT code and BoltzTraP2 26.3.1"}, "notes": ["A carrier's mass is the harmonic mean over directions.", "The distance to the next band is the least at one k-point, among the states within 0.1 eV of the edge.", "Spin–orbit coupling on its heavy atoms can change the masses markedly.", "Coordinates of k are in the reciprocal axes of the conventional cell.", "The remaining notes are on the crystal's structure and ground state.", "In a wide-gap oxide of Ti, V, Nb, Ta, Mo or W, the gap in r²SCAN is typically 0 to 15% below the measured edge of absorption, by our tests."], "caution": "Some of these results are doubtful; see the notes after them.", "structure": {"cell": {"a": 10.778, "b": 5.69, "c": 4.845, "beta": 113.28}, "sites": [["Mg", "4c", 0.25, 0.25, 0], ["W", "4e", 0, 0.1932, 0.25], ["O", "8f", 0.1037, 0.0997, 0.653], ["O", "8f", 0.1249, 0.3759, 0.2068]], "relaxed_in": "r²SCAN", "starting_structure": "a calculated one from the Open Quantum Materials Database"}, "values": {"electron_mass_mₑ": 4.7, "electron_masses_by_direction_mₑ": {"along b": 2.2, "along c": 5.7, "normal to the bc plane": 46}, "electron_density_of_states_mass_mₑ": 12, "effective_density_of_conduction_states_at_300_K_per_cm3": 1.1e+21, "conduction_bottom_at": "zone-boundary point k = (0.5, 0.5, 0)", "distance_to_the_next_conduction_band_eV": 0.29, "hole_mass_mₑ": 2.9, "hole_masses_by_direction_mₑ": {"at 14° from [10−1]": 2.1, "along b": 3.4, "at 30° from [101]": 4.0}, "hole_density_of_states_mass_mₑ": 5.8, "effective_density_of_valence_states_at_300_K_per_cm3": 3.5e+20, "valence_top_at": "near k = (0.42, 0.03, −0.3)", "distance_to_the_next_valence_band_eV": 0.03}, "ground_state": {"method": "r²SCAN", "program": "dft", "energy_above_hull_meV_per_atom": 92, "magnetic_order": "none"}, "notes_on_the_results": {"notes": ["The remaining notes are on the crystal's structure and ground state.", "The crystal lies 92 meV per atom above another structure of this formula, a measured one (COD 9013903) in space group P2/c."], "on_the_method": {"known_error": "We have no test on bands as narrow as its electrons', whose masses depend strongly on the functional, and whose real carriers often hop as small polarons, while in our tests the holes' masses of nine semiconductors were 13% off HSE06's."}}, "run_times": {"this_property": ["r²SCAN single point with band energies, 5 runs (12 atoms, 72 k-points): from 6 s (bands at 123 k-points) to 12 s (bands at 320 k-points) on 16 vCPUs (AMD EPYC), summing to 46 s.", "r²SCAN single point with band energies (12 atoms, 72 k-points, bands at 2 k-points): 5 s on 4 vCPUs (AMD EPYC).", "BoltzTraP2, band interpolation and Boltzmann transport (12 atoms, 6 bands, 491 irreducible k-points): 12 s on 4 vCPUs (AMD EPYC).", "Together these used 13 vCPU-minutes."]}}